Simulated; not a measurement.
{"formula": "Sr2YCu2NiO7", "space_group": "Ima2", "property": "magnetic ground state among collinear orders", "method": {"name": "r²SCAN+U (U = 3 eV on Cu and 2.4 eV on Ni)", "program": "dft", "known_error": "On oxides and halides with a U in our tests, it told rightly whether a magnet has a net moment or is an antiferromagnet in 158 of 184, missed measured ordered moments by 0.3 μB on average, and gave an order to 10 of 11 that really have none. Its competing phases and elements may have used any of our builds. Put on one zero, their energies agreed within 0.13 meV per atom in nine of ten, but about one magnetic run in fifty ended in another state."}, "notes": ["The moments are spins alone, and a site's is that within a sphere whose radius is about 0.4 of its atom's shortest bond.", "A label such as O4 counts that element's sites, in the structure's order.", "In our tests on ten oxides and oxychlorides of divalent Cu, the gap in r²SCAN with a U missed measured ones by 0.4 eV on average, and was from 1.0 too narrow to 0.4 too wide.", "Where Cu is beyond divalent, the gap and the moments can be false: r²SCAN with a U gave both to LaCuO₃, whose films are paramagnetic metals (Wang et al., arXiv:2504.07369, 2025)."], "caution": "Some of these results are doubtful; see the notes after them.", "values": {"magnetic_order": "antiferromagnetic", "kind_of_order_is_decided_in_this_method": true, "net_moment_μB_per_formula_unit": 0.0, "site_moments_μB": {"Cu": [0.61, -0.61], "Ni": [1.83, -1.83], "O4": [0.23, -0.23]}, "list_of_orders": [{"order": "the ground state's order (spins opposed in all of the Ni–Ni pairs at 3.32 Å, all of the Cu–Cu pairs at 3.43 Å, all at 3.84 Å and none of the Cu–Ni pairs at 4.01 Å)", "energy_meV_per_magnetic_atom": -122}, {"order": "spins opposed in all of the Ni–Ni pairs at 3.32 Å, none of the Cu–Cu pairs at 3.43 Å, all at 3.84 Å and none of the Cu–Ni pairs at 4.01 Å", "energy_meV_per_magnetic_atom": -119}, {"order": "spins opposed in all of the Ni–Ni pairs at 3.32 Å, none of the Cu–Cu pairs at 3.43 Å, all at 3.84 Å and half of the Cu–Ni pairs at 4.01 Å", "energy_meV_per_magnetic_atom": -114}, {"order": "spins opposed in all of the Ni–Ni pairs at 3.32 Å, all of the Cu–Cu pairs at 3.43 Å, all at 3.84 Å and all of the Cu–Ni pairs at 4.01 Å", "energy_meV_per_magnetic_atom": -111}, {"order": "parallel spins", "energy_meV_per_magnetic_atom": 0}, {"order": "Cu opposed to Ni (spins opposed in none of the Ni–Ni pairs at 3.32 Å, none of the Cu–Cu pairs at 3.43 Å, none at 3.84 Å and all of the Cu–Ni pairs at 4.01 Å)", "energy_meV_per_magnetic_atom": 9.1}]}, "structure": {"cell": {"a": 22.707, "b": 5.466, "c": 5.394}, "sites": [["Sr", "8c", 0.1517, 0.0112, 0], ["Y", "4a", 0, 0, 0.0022], ["Cu", "8c", 0.0737, 0.5001, 0.0028], ["Ni", "4b", 0.25, 0.5687, 0.9579], ["O", "4b", 0.25, 0.6215, 0.6136], ["O", "8c", 0.0619, 0.2458, 0.2489], ["O", "8c", 0.065, 0.7467, 0.2564], ["O", "8c", 0.175, 0.0403, 0.5215]], "relaxed_in": "r²SCAN+U (U = 3 eV on Cu and 2.4 eV on Ni)", "starting_structure": "a calculated one from the Alexandria database"}, "ground_state": {"method": "r²SCAN+U", "program": "dft", "energy_above_hull_meV_per_atom": 44}, "notes_on_the_results": {"notes": ["By their coarse meshes of k-points, the list's energies can be several meV off.", "Spins are opposed in all of the Cu–Cu pairs at 3.35 Å and in all of the Ni–Ni pairs at 3.35 Å. The pairs that O bridges at over 140° are Cu–O–Cu at 3.84 Å (164 to 168°), all opposed; and Cu–O–Ni at 4.03 Å (152°), all parallel.", "This is the lowest state found from 21 collinear starts. The list's distances and energies, per Cu or Ni atom, are from rougher runs with fewer k-points, on the structure relaxed from parallel spins. With the two compared states relaxed and with the full k-points, this state lies 128 meV per Cu or Ni atom below parallel spins. The list leaves out further states, from −108 up. In the list, the states at 0 and +9.1 are metals.", "The electrons with a U may settle in several states, and this is the lowest that a search found in this cell."]}}